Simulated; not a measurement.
{"formula": "NaLiCu2I4", "space_group": "I-42m", "property": "relaxed structure and formation energy", "method": {"name": "r²SCAN+rVV10", "program": "our DFT code"}, "notes": ["A learned potential took the relaxation's first steps, and DFT finished it. No distortion of lower symmetry was looked for, except any that an order of spins or orbitals brings, so the crystal may be unstable against one.", "The values with spin–orbit coupling rest on a further run, with no atom moved. All the others leave it out. In our tests on six compounds, our DFT code and VASP differed by 0.01 eV per atom on average in the coupling's effect on the formation energy.", "The hull is built from a list of measured and predicted phases of these elements, in the same method. Most of those were relaxed by a learned potential and then loosely by DFT, which in a few left the potential's cell as it was.", "In our tests the cohesive energies of 22 transition metals missed by 0.4 eV per atom on average, and a compound carries its elements' errors in proportion.", "The formation energy is relative to bcc Na, bcc Li, fcc Cu and solid I₂.", "Our list of phases has no other structure of this formula, so none was compared.", "r²SCAN binds monovalent Cu in halides too weakly against divalent Cu and the metal, by 0.3 to 0.5 eV for each Cu atom in our tests against measurement. So it makes the real CuCl, CuBr and CuI unstable, and halides with less Cu too stable.", "r²SCAN+rVV10 puts Cu's and Ag's filled d levels too high, so such a compound's gap is typically 1 to 2 eV too narrow, and can close.", "With spin–orbit coupling a gap in r²SCAN+rVV10 is usually too narrow, so it needn't be nearer the real one than the gap without."], "structure": {"cell": {"a": 6.23, "c": 12.933}, "sites": [["Na", "2a", 0, 0, 0], ["Li", "2b", 0, 0, 0.5], ["Cu", "4d", 0, 0.5, 0.25], ["I", "8i", 0.2334, 0.2334, 0.3598]], "relaxed_in": "r²SCAN+rVV10", "before_relaxation": {"source": "a calculated one from the Alexandria database", "space_group": "I-42m", "cell": {"a": 6.337, "c": 13.082}, "sites": [["Na", "2a", 0, 0, 0], ["Li", "2b", 0, 0, 0.5], ["Cu", "4d", 0, 0.5, 0.25], ["I", "8i", 0.2324, 0.2324, 0.3591]]}}, "values": {"formation_energy_eV_per_atom": -0.728, "energy_above_hull_meV_per_atom": 78, "cohesive_energy_eV_per_atom": 2.83, "band_gap_eV": 2.33, "gap_is_direct": true, "least_direct_gap_eV": 2.33, "density_g_per_cm3": 4.4, "volume_Å3_per_atom": 31.37, "magnetic_order": "none", "formation_energy_with_spin_orbit_eV_per_atom": -0.713, "band_gap_with_spin_orbit_eV": 2.22, "least_direct_gap_with_spin_orbit_eV": 2.22, "dimensions_of_bonding": 3, "is_polar": false, "nearest_neighbours_Å": {"Cu–I": 2.62, "Li–I": 2.74, "Na–I": 2.97}, "neighbours": {"Na": "4 I at 2.97 Å [NaI₄ tetrahedron, angles 105 to 112°]", "Li": "4 I at 2.74 Å [LiI₄ tetrahedron, angles 97 to 116°]", "Cu": "4 I at 2.62 Å [CuI₄ tetrahedron, angles 107 to 115°]", "I": "2 Cu at 2.62 Å, 1 Li at 2.74 Å and 1 Na at 2.97 Å"}, "lowest_mixture_of_other_formulas": [{"formula": "Cu4I5", "space_group": "I-4", "share_of_atoms": 0.45, "formation_energy_eV_per_atom": -0.215, "structure_is_from": "OQMD"}, {"formula": "LiI", "space_group": "Fm-3m", "share_of_atoms": 0.25, "formation_energy_eV_per_atom": -1.365, "structure_is_from": "the Materials Project"}, {"formula": "NaI", "space_group": "Fm-3m", "share_of_atoms": 0.25, "formation_energy_eV_per_atom": -1.472, "structure_is_from": "the Materials Project"}, {"formula": "Cu", "share_of_atoms": 0.05}], "energy_above_that_mixture_meV_per_atom": 78}, "notes_on_the_results": {"notes": ["Through its 4 I, Na shares corners with 4 Li and 8 Cu. Through its 4 I, Li shares corners with 4 Na and 8 Cu. Through its 4 I, Cu shares corners with 4 Na, 4 Li and 4 Cu (Cu–I–Cu 114°).", "No moments survive from a start with parallel spins.", "The band gap is direct, at Γ."], "on_the_method": {"known_error": "On compounds with a large volume per atom in our tests, it missed measured formation enthalpies by 0.06 eV per atom and volumes by 1.7% on average. Its competing phases and elements may have used any of our builds. Put on one zero, their energies agreed within 0.13 meV per atom in nine of ten, but about one magnetic run in fifty ended in another state."}}, "run_times": {"relaxation_and_ground_state": ["The learned potential PET-MAD, first guess at the structure, which DFT may not use (8 atoms): 13 s on 4 vCPUs (AMD EPYC).", "Our DFT code, r²SCAN+rVV10 single point, 3 runs (8 atoms): from 6 s (32 k-points) to 27 s (36 k-points, spin-polarised) on 4 vCPUs (Intel Xeon), summing to 44 s.", "Our DFT code, r²SCAN+rVV10 relaxation (8 atoms, 36 k-points, 5 steps): 13 s on 4 vCPUs (Intel Xeon).", "Our DFT code, r²SCAN+rVV10 single point with band energies, 2 runs (8 atoms, 36 k-points): 12 s (bands at 3 k-points) and 33 s (bands at 39 k-points) on 4 vCPUs (Intel Xeon).", "Our DFT code, r²SCAN+rVV10+SOC single point with band energies, 2 runs (8 atoms, 32 k-points): 14 s (bands at 8 k-points) and 14 s (with a search for the band edges over many further k-points) on 16 vCPUs (Intel Xeon).", "Together these used 15 vCPU-minutes."]}}